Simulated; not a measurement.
{"formula": "Y6NiAl2", "space_group": "P-62m", "property": "orbital make-up of the electronic states", "method": {"name": "r²SCAN, with Löwdin's projections of the states", "program": "our DFT code", "known_error": "In our tests on 61 crystals, our DFT code and VASP agreed within 0.05 eV on a centre and 1 point on a share nine times in ten, but another choice of orbitals often changes a share by 10 to 60% of itself, and typically moves a centre by 0.1 eV, or by 0.3 for an early metal's d and 0.7 for a metal's p."}, "notes": ["Our DFT code projects the states on free atoms' orbitals, made orthogonal by Löwdin's method, and our own script averages over energy, so counts and shares are approximate.", "A shell's centre is the mean energy of the middle 80% of its filled states, over all its element's atoms, and its marks are the means around their 10% and 90% points. Its count includes its share of the bonds, so a formally empty shell has one too.", "Energies are from the Fermi level, and states are counted down to −12 eV, or −17 for Y 4d and Al 3p. A shell may have gaps between its marks, so its centre is a mean and needn't be a level. Weight in a distant band can pull a mark far out, and the centre too.", "Densities of states are of both spins, and are converged to about 5%, except beside narrow peaks and in dips. Those at the Fermi level are averaged over about 0.1 eV, so beside a steep edge they take in its tail.", "The rest of the states lies in shells that aren't named, such as most elements' outer s, or in no orbital, as between the atoms. Most metals' empty p shells aren't projected on, so their neighbours' counts and shares take in part of that weight.", "The d shell of Y is wide enough to take in part of the neighbours' states, so its weight in the filled states and at the Fermi level can be too high.", "The remaining notes are on the crystal's structure and ground state.", "r²SCAN can give a metal moments that are too large, or that the real one lacks, and can choose the wrong order."], "structure": {"cell": {"a": 8.575, "c": 3.758}, "sites": [["Y", "3f", 0.4061, 0, 0], ["Y", "3g", 0.758, 0, 0.5], ["Ni", "1a", 0, 0, 0], ["Al", "2d", "1/3", "2/3", 0.5]], "relaxed_in": "r²SCAN", "starting_structure": "a calculated one from the Alexandria database"}, "values": {"filled_shells": {"Y 4d": {"electrons_per_atom": 2.0, "centre_eV": -1.29, "lower_mark_eV": -3.4, "upper_mark_eV": -0.2}, "Ni 3d": {"electrons_per_atom": 8.8, "centre_eV": -1.93, "lower_mark_eV": -2.3, "upper_mark_eV": -1.4}, "Al 3p": {"electrons_per_atom": 2.5, "centre_eV": -1.42, "lower_mark_eV": -3.2, "upper_mark_eV": -0.4}}, "states_at_the_fermi_level_per_eV_per_atom": 0.72, "mean_states_per_eV_per_atom_in_ranges_from_the_fermi_level": {"−1.5 to 0 eV": 0.93, "−0.3 to 0 eV": 0.95, "0 to 0.3 eV": 0.69, "0 to 1.5 eV": 0.91}, "shares_at_the_fermi_level_percent": {"Y 4d": 70, "Al 3p": 13, "Ni 3d": 4, "the rest": 13}, "states_at_the_fermi_level_per_eV_per_atom_of_its_element": {"Y 4d": 0.75, "Ni 3d": 0.26, "Al 3p": 0.44}}, "ground_state": {"method": "r²SCAN", "program": "our DFT code", "energy_above_hull_meV_per_atom": 31, "magnetic_order": "ferromagnetic"}, "notes_on_the_results": {"notes": ["Within 1.5 eV of the Fermi level the density of states, per eV and atom and averaged over about 0.1 eV, is highest (1.32) at −0.75 eV. It stays above half of that from −2.58 to +0.18 eV, which reaches beyond those 1.5 eV. Within 1.5 eV of the Fermi level it is lowest (0.64) at +0.25 eV."]}, "run_times": {"this_property": ["Our DFT code, r²SCAN single point with density of states (9 atoms, 250 k-points, 1,458-point k-mesh for the density of states, spin-polarised): 73 s on 16 vCPUs (AMD EPYC)."]}}